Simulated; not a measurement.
{"formula": "Fe2Rh5Ir5", "space_group": "P-1", "property": "plasma frequency and Fermi velocity", "method": {"name": "r²SCAN", "program": "The DFT code and BoltzTraP2 26.3.1", "known_error": "In our tests on 28 metals, its plasma frequencies missed the measured ones by 13% in the median and were mostly too high, most of all in the magnets Fe and FeSn, at 1.7 and 2.6 times the measured."}, "notes": ["The sums over the Fermi surface are at 300 K, without spin–orbit coupling. The plasma frequency is Drude's, unscreened. All electrons are taken to have one mean free path λ, which isn't calculated. Correlations that make electrons heavier are left out.", "These are the figures of the magnetic order that is given, and can change much with that order.", "The remaining notes are on the crystal's structure and ground state.", "r²SCAN puts the magnetic metals Cr, Fe and Co too low in energy beside many of their compounds, so one that has been made can seem unstable, most of all where that element is among its competing phases.", "r²SCAN can give a metal moments that are too large, or that the real one lacks, and can choose the wrong order."], "caution": "Some of these results are doubtful; see the notes after them.", "structure": {"cell": {"a": 4.654, "b": 4.661, "c": 8.903, "alpha": 94.7, "beta": 95.23, "gamma": 119.98}, "sites": [["Fe", "2i", 0.0879, 0.412, 0.2507], ["Rh", "1a", 0, 0, 0], ["Rh", "2i", 0.1618, 0.8302, 0.4998], ["Rh", "2i", 0.4175, 0.0788, 0.2497], ["Ir", "1h", 0.5, 0.5, 0.5], ["Ir", "2i", 0.2503, 0.2563, 0.7495], ["Ir", "2i", 0.3319, 0.6622, 0.9986]], "relaxed_in": "r²SCAN", "starting_structure": "a calculated one from the Alexandria database"}, "values": {"plasma_frequency_eV": 3.08, "rms_fermi_velocity_1e5_m_per_s": 2.26, "resistivity_times_mean_free_path_1e-16_ohm_m2": 12.8, "lowest_plasma_frequency_eV": 2.64, "highest_plasma_frequency_eV": 3.39, "resistivity_times_mean_free_path_along_best_axis_1e-16_ohm_m2": 11.0, "resistivity_times_mean_free_path_along_worst_axis_1e-16_ohm_m2": 16.5}, "ground_state": {"method": "r²SCAN", "program": "dft", "energy_above_hull_meV_per_atom": 29, "magnetic_order": "antiferromagnetic"}, "notes_on_the_results": {"notes": ["The plasma frequency is 3.39 eV at 24° from b, 3.16 at 12° from a and 2.64 at 15° from the normal to the ab plane, with a root mean square of 3.08. On their own k-mesh, these sums have 0.98 states per eV and atom at the Fermi level.", "The resistivity times λ is 11.0 × 10⁻¹⁶ Ω m² at 27° from the normal to the ac plane, 12.1 at 8° from a and 16.5 at 20° from the normal to the ab plane, with a harmonic mean of 12.8.", "These figures aren't quite converged: between the two densest k-meshes that were used, the lowest, the middle and the highest plasma frequency differ by 0.09, 0.14 and 0.16 eV, and their root mean square by 4%.", "A check of the slopes at some points suggests that the interpolation makes the plasma frequency about 5% too low."]}, "run_times": {"this_property": ["r²SCAN single point with band energies, 55 runs (24 atoms, 360 k-points, spin-polarised): from 2.4 min (bands at 146 k-points) to 7.7 min (bands at 226 k-points) on 16 vCPUs (Intel Xeon), summing to 3.9 h.", "BoltzTraP2, band interpolation and Boltzmann transport, 4 runs (24 atoms, 40 bands): from 4 s (126 irreducible k-points) to 34 s (2,550 irreducible k-points) on 4 vCPUs (AMD EPYC), summing to 51 s.", "BoltzTraP2, band interpolation and Boltzmann transport (24 atoms, 40 bands, 7,107 irreducible k-points): 1.9 min on 32 vCPUs (AMD EPYC).", "Together these used 64 vCPU-hours."]}}